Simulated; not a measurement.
{"series": "The residual resistivity of Ru2Al3 (Os2Al3 type) as it loses its order", "what_changes": "the long-range chemical order, and lastly the lattice", "about": "These values are gathered from the members' own records, and the series may have further members that aren't given here. A pair of members is compared in the methods that have both. The methods disagree on it if two put it in opposite orders, each by more than any stated margin, and it's otherwise too close to tell if one is within that margin. Signs are counted likewise. A percentage is null where the mean size is within the margin. Agreement between methods doesn't show that they're right.", "quantities": [{"quantity": "the residual resistivity, in µΩ·cm", "methods_and_checks": [{"for": ["an order of 0.90", "an order of 0.75", "an order of 0.50", "an order of 0.00"], "about": "The Kubo–Greenwood formula on plane-wave DFT in VASP, with our own extrapolation from an added scattering rate η to none, in three random supercells of about 200 sites, with their atoms at rest after relaxations by a learned potential and then PBEsol. The cells' scatter leaves a value unsure by several per cent or more, in all the methods alike, so close members' order is unsure. We didn't calculate whether a crystal would hold so much disorder. We compared about 680 of our results with about 3 defects for each 100 sites, in PBEsol, with the dilute limit by another method and program, which they needn't match exactly. In hosts with ample carriers, about 530 defects with no spin gave a median of 0.99 times that limit, with four fifths between 0.78 and 1.22 times, and all between 0.3 and 2.5. Another 70 weak scatterers, whose limit is under 5 µΩ·cm, gave 0.8 to 2.3 times, and 34 that were run with spin 0.2 to 1.9. In semimetals and other hosts with few carriers, 46 gave 0.1 to 3.3 times. That leaves out the cases that we call unresolved and ten whose guests lay in another place, and no larger amount was compared. The functionals share these errors, so their spread is no bound on them. This method narrowly passed its lab check on crystals. r²SCAN (or PBEsol, for three with moments) was off by a factor of 1.32 on average, where our limit for passing is 1.35, against the measured residual resistivities of 21 crystals with 2 to 26% of vacancies or solutes. It gave 0.6 to 1.3 times the measured value, but 3.5 times for one nitride whose perfect crystal is unstable. It put in the right order all ten pairs that differ only in amount, and whose measured values differ by over 20%. None had interstitials or exchanged atoms, and none was of NiAl, TiN, Ru, Mo, Rh or Ir."}, {"for": ["amorphous"], "about": "The Kubo–Greenwood formula on plane-wave DFT in VASP, with our own extrapolation from an added scattering rate η to none, in three glasses of about 140 atoms that a learned potential quenched, with their atoms at rest after relaxations by a learned potential and then PBEsol. The cells' scatter leaves a value unsure by several per cent or more, in all the methods alike, so close members' order is unsure. We haven't tested the size of the glass's cell, or the speed of its quench. This method missed its lab check on glasses. r²SCAN (or PBEsol, for one with moments) was off by a factor of 1.5 on average, where our limit for passing is 1.35, against the measured resistivities of 14 amorphous alloys of transition metals with Si, Al or N. It was too low for 12 of them, and sevenfold too low for the richest in Si. It also put two of Ti with Si in the wrong order, among three pairs that differ only in composition. All were of two elements, only one had N, and none had Cu, Ru, Rh, Ir, B, C, O or two transition metals."}], "members": [{"member": "an order of 0.90", "note": "Its moments began parallel, and its electrons' spins never flip. Unaligned moments or spin–orbit coupling could raise the value. r²SCAN tends to overestimate metals' moments. ", "PBEsol": 205.0, "r²SCAN": 215.0, "LDA": 203.0}, {"member": "an order of 0.75", "note": "Its moments began parallel, and its electrons' spins never flip. Unaligned moments or spin–orbit coupling could raise the value. r²SCAN tends to overestimate metals' moments. Above about 300 µΩ·cm, localisation and the functionals' too small gaps matter, so the true value may be far higher. ", "PBEsol": 291.0, "r²SCAN": 324.0, "LDA": 287.0}, {"member": "an order of 0.50", "note": "Its moments began parallel, and its electrons' spins never flip. Unaligned moments or spin–orbit coupling could raise the value. r²SCAN tends to overestimate metals' moments. A cell changed its shape by 5%, which a film's surroundings might not allow.", "PBEsol": 238.0, "r²SCAN": 254.0, "LDA": 236.0}, {"member": "an order of 0.00", "note": "Its moments began parallel, and its electrons' spins never flip. Unaligned moments or spin–orbit coupling could raise the value. r²SCAN tends to overestimate metals' moments. In the relaxation up to 18% of a cell's atoms on sites moved by over 0.6 Å, so the lattice has partly rebuilt itself, and the name says only how it began. A cell changed its shape by 6%, which a film's surroundings might not allow.", "PBEsol": 212.0, "r²SCAN": 225.0, "LDA": 210.0}, {"member": "amorphous", "note": "Above about 300 µΩ·cm, localisation and the functionals' too small gaps matter, so the true value may be far higher.", "r²SCAN": 354.0, "PBEsol": 316.0, "LDA": 311.0}], "agreement": {"margin": 2.0, "all methods": {"on_each_member's_sign": {"agree": 5, "disagree": 0}, "on_each_pair's_order": {"agree": 10, "disagree": 0}}, "r²SCAN against PBEsol": {"on_each_member's_sign": {"agree": 5, "disagree": 0}, "on_each_pair's_order": {"agree": 10, "disagree": 0}, "mean_difference": 22.0, "mean_absolute_difference_as_percent_of_the_mean_size": 8.7, "mean_absolute_difference_in_changes_between_members_as_percent_of_their_mean_size": 25.2}, "LDA against PBEsol": {"on_each_member's_sign": {"agree": 5, "disagree": 0}, "on_each_pair's_order": {"agree": 10, "disagree": 0}, "mean_difference": -3.0, "mean_absolute_difference_as_percent_of_the_mean_size": 1.2, "mean_absolute_difference_in_changes_between_members_as_percent_of_their_mean_size": 2.7}}}]}